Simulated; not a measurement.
{"formula": "Y2Ru5SiB2", "space_group": "P4/mbm", "property": "electric field gradients and quadrupole couplings", "method": {"name": "r²SCAN", "program": "dft", "known_error": "In our tests on 74 crystals, 83 quadrupole couplings of various elements lay typically 10% from the measured ones, and within 25% four times in five, though small ones can be far off."}, "notes": ["The gradients are for atoms at rest. Vzz is the tensor's principal value of largest size. A coupling is the size of eQVzz/h, for the isotope's tabulated quadrupole moment Q (Stone, IAEA, INDC(NDS)-0833, 2021). A site's number counts its element's sites in the structure's order."], "caution": "Some of these results are doubtful; see the notes after them.", "structure": {"cell": {"a": 9.456, "c": 3.058}, "sites": [["Y", "4g", 0.1758, 0.6758, 0], ["Ru", "2c", 0, 0.5, 0.5], ["Ru", "8j", 0.0677, 0.2121, 0.5], ["Si", "2a", 0, 0, 0], ["B", "4g", 0.377, 0.877, 0]], "relaxed_in": "r²SCAN", "starting_structure": "a calculated one from the Alexandria database"}, "values": {"sites": {"Y": {"Vzz_1e21_V_per_m2": 12.9, "asymmetry": 0.66}, "Ru1": {"Vzz_1e21_V_per_m2": 8.82, "asymmetry": 0.55, "isotope": "101Ru", "quadrupole_coupling_size_MHz": 98.1, "highest_NQR_line_MHz": 28.0}, "Ru2": {"Vzz_1e21_V_per_m2": -3.02, "asymmetry": 1.0, "isotope": "101Ru", "quadrupole_coupling_size_MHz": 33.6, "highest_NQR_line_MHz": 8.9}, "Si": {"Vzz_1e21_V_per_m2": 3.07, "asymmetry": 0.0}, "B": {"Vzz_1e21_V_per_m2": 0.09, "asymmetry": 0.1, "Vzz_axis": "along c", "isotope": "11B", "quadrupole_coupling_size_MHz": 0.088, "highest_NQR_line_MHz": 0.044}}}, "ground_state": {"method": "r²SCAN", "program": "dft", "energy_above_hull_meV_per_atom": 40, "magnetic_order": "none"}, "notes_on_the_results": {"notes": ["At B, a coarser mesh of k-points changes the gradient by 6%.", "By Löwdin's projections, B's p orbital along the axis of Vzz holds 0.82 electrons, and the two across it 0.86 each on average. These counts move charge from anions to cations, so they compare only between sites with like neighbours, and to about 0.03 electron. In our tests an imbalance of under 0.2 electron followed the gradient poorly.", "At Y, Ru1, Ru2 and Si, a coarser mesh of k-points may change the gradient by up to a quarter, or by 0.04 × 10²¹ V/m² where it is small.", "Where the asymmetry is near 1, Vzz's sign and axis say little."]}, "run_times": {"this_property": ["r²SCAN single point with electric field gradients, 2 runs (20 atoms): 14 s (324 k-points) and 18 s (700 k-points) on 16 vCPUs (AMD EPYC).", "r²SCAN single point (20 atoms, 324 k-points): 17 s on 16 vCPUs (AMD EPYC).", "Together these used 13 vCPU-minutes."]}}